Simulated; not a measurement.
{"material": "amorphous Hf₀.₉Ga₀.₁O₁.₄₂N₀.₃₅ on 4H-SiC", "family": "amorphous insulators on GaN and silicon carbide", "design": {"channel": "4H-SiC", "host": "Hf", "guest": "Ga", "share": 0.1, "nitrogen": 0.2}, "what": "one periodic stack of amorphous Hf₀.₉Ga₀.₁O₁.₄₂N₀.₃₅ and 4H-SiC(0001), with two interfaces", "formula": "Ga4Hf35C120H24N16O64Si120", "method": "Quenched from the melt with the learned potential PET-MAD, and partly relaxed in r²SCAN with the channel's inner planes held. The barriers use this stack's line-up, HSE06 edges for the channel, and dielectric-dependent PBE0 edges for the vibrating glass. The channel is two mirrored halves, whose backs are capped with hydrogen and face each other across a gap.", "check_against_measurements": {"summary": "Barriers for holes were compared with 18 photoemission values from three groups, mostly of simple oxides on GaN. A change of insulator within one group's values was 0.63 eV off, against 1.03 eV for predicting no change, but among the metal oxides alone it was hardly better than predicting no change. Barriers for electrons failed the same check (1.6 eV off, no better than no change), and oxynitrides, the interface's own dipole and the other properties are unchecked.", "properties": {"barrier for holes": {"bar": "missed, with an error in a change of 0.63 eV, where 0.5 was allowed and predicting no change gives 1.03", "least_change_taken_as_resolved": "0.65 eV"}}, "failed": {"barrier for electrons": "an error in a change of 1.63 eV, against a bar of 0.50 and 1.60 for predicting no change"}}, "known_limit": "Against 12 measured cases on GaN and SiC, ten of this method's conduction edges were within about 0.8 eV, as often high as low. MgO's was about 3 eV too low, and that of an oxide of Al and Ti 1.5 eV too high. So a change in the barrier for electrons between insulators was no better than predicting none.", "caveats": ["By our own rule, a cell is partly crystallised if its cations' strongest Bragg peak is over half a perfect crystal's. Glassy ones have 0.15 to 0.4 of it, and some lie between.", "The hybrid's gaps of these glasses can miss those of real films by about 2 eV either way. Silica's is 9.9 eV against a measured 8.9 (Afanas'ev and Stesmans, 2000), and MgO's barriers on GaN are 2.3 eV for holes and 0.1 for electrons, against a measured 1.2 and 2.8 (Supardan and colleagues, 2019)."], "against_photoemission": "This very pair wasn't compared. In the check's HfO₂ on 4H-SiC, the insulator's conduction edge over the channel's valence edge is 0.23 eV above one group's measured value, and the barrier for holes is 0.57 eV above one group's measured value. Nitrogen moves the valence edge, and this design may miss by another amount.", "quench_ps": 13.8, "partly_crystallised": false, "strongest_bragg_peak_of_the_cations": 0.225, "barriers_ev": {"electrons": 0.54, "holes": 1.068}, "r2scan_gap_at_one_k_point_ev": 2.874, "largest_force_left_ev_angstrom": 0.071, "structure_from_learned_potential": {"lattice_angstrom": [[9.228, 5.328, 0.0], [-9.228, 5.328, 0.0], [0.0, 0.0, 46.064]], "sites_fractional": [["Si", 0.0014, 0.5025, 0.5933], ["Si", 0.168, 0.837, 0.5952], ["Si", 0.0004, 0.0012, 0.5948], ["Si", 0.1669, 0.3343, 0.5944], ["Si", 0.3342, 0.6689, 0.596], ["Si", 0.3309, 0.1692, 0.597], ["Si", 0.5016, 0.5027, 0.5953], ["Si", 0.6649, 0.8353, 0.5968], ["Si", 0.5003, 0.0023, 0.5952], ["Si", 0.6645, 0.3359, 0.594], ["Si", 0.8344, 0.671, 0.5937], ["Si", 0.8374, 0.1694, 0.5936], ["C", 0.169, 0.6698, 0.5812], ["C", 0.3349, 0.0043, 0.5821], ["C", 0.1663, 0.1678, 0.5816], ["C", 0.334, 0.5024, 0.582], ["C", 0.4993, 0.8353, 0.5822], ["C", 0.4975, 0.334, 0.5814], ["C", 0.6666, 0.6697, 0.5816], ["C", 0.8331, 0.0, 0.5815], ["C", 0.6674, 0.1687, 0.5815], ["C", 0.8329, 0.5018, 0.5813], ["C", 0.0016, 0.8363, 0.5807], ["C", 0.0024, 0.3362, 0.5805], ["Si", 0.1676, 0.6675, 0.5403], ["Si", 0.3337, 0.001, 0.5408], ["Si", 0.1668, 0.1667, 0.5404], ["Si", 0.3334, 0.5005, 0.5406], ["Si", 0.4996, 0.8335, 0.5407], ["Si", 0.4991, 0.3331, 0.5404], ["Si", 0.6665, 0.6674, 0.5405], ["Si", 0.833, 0.9994, 0.5404], ["Si", 0.6663, 0.1666, 0.5403], ["Si", 0.833, 0.5003, 0.5401], ["Si", 0.0004, 0.834, 0.5401], ["Si", 0.0007, 0.3338, 0.5398], ["C", 0.1667, 0.5, 0.5267], ["C", 0.3333, 0.8333, 0.5267], ["C", 0.1667, 1.0, 0.5267], ["C", 0.3333, 0.3333, 0.5267], ["C", 0.5, 0.6667, 0.5267], ["C", 0.5, 0.1667, 0.5267], ["C", 0.6667, 0.5, 0.5267], ["C", 0.8333, 0.8333, 0.5267], ["C", 0.6667, 1.0, 0.5267], ["C", 0.8333, 0.3333, 0.5267], ["C", 0.0, 0.6667, 0.5267], ["C", 0.0, 0.1667, 0.5267], ["Si", 0.1667, 0.5, 0.4856], ["Si", 0.3333, 0.8333, 0.4856], ["Si", 0.1667, 1.0, 0.4856], ["Si", 0.3333, 0.3333, 0.4856], ["Si", 0.5, 0.6667, 0.4856], ["Si", 0.5, 0.1667, 0.4856], ["Si", 0.6667, 0.5, 0.4856], ["Si", 0.8333, 0.8333, 0.4856], ["Si", 0.6667, 1.0, 0.4856], ["Si", 0.8333, 0.3333, 0.4856], ["Si", 0.0, 0.6667, 0.4856], ["Si", 0.0, 0.1667, 0.4856], ["C", 0.1667, 0.6667, 0.4719], ["C", 0.3333, 0.0, 0.4719], ["C", 0.1667, 0.1667, 0.4719], ["C", 0.3333, 0.5, 0.4719], ["C", 0.5, 0.8333, 0.4719], ["C", 0.5, 0.3333, 0.4719], ["C", 0.6667, 0.6667, 0.4719], ["C", 0.8333, 0.0, 0.4719], ["C", 0.6667, 0.1667, 0.4719], ["C", 0.8333, 0.5, 0.4719], ["C", 0.0, 0.8333, 0.4719], ["C", 0.0, 0.3333, 0.4719], ["Si", 0.1667, 0.6667, 0.4309], ["Si", 0.3333, 0.0, 0.4309], ["Si", 0.1667, 0.1667, 0.4309], ["Si", 0.3333, 0.5, 0.4309], ["Si", 0.5, 0.8333, 0.4309], ["Si", 0.5, 0.3333, 0.4309], ["Si", 0.6667, 0.6667, 0.4309], ["Si", 0.8333, 0.0, 0.4309], ["Si", 0.6667, 0.1667, 0.4309], ["Si", 0.8333, 0.5, 0.4309], ["Si", 0.0, 0.8333, 0.4309], ["Si", 0.0, 0.3333, 0.4309], ["C", 1.0, 0.5, 0.4174], ["C", 0.1667, 0.8333, 0.4174], ["C", 0.0, 0.0, 0.4174], ["C", 0.1667, 0.3333, 0.4174], ["C", 0.3333, 0.6667, 0.4174], ["C", 0.3333, 0.1667, 0.4174], ["C", 0.5, 0.5, 0.4174], ["C", 0.6667, 0.8333, 0.4174], ["C", 0.5, 1.0, 0.4174], ["C", 0.6667, 0.3333, 0.4174], ["C", 0.8333, 0.6667, 0.4174], ["C", 0.8333, 0.1667, 0.4174], ["Si", 1.0, 0.5, 0.3763], ["Si", 0.1667, 0.8333, 0.3763], ["Si", 0.0, 0.0, 0.3763], ["Si", 0.1667, 0.3333, 0.3763], ["Si", 0.3333, 0.6667, 0.3763], ["Si", 0.3333, 0.1667, 0.3763], ["Si", 0.5, 0.5, 0.3763], ["Si", 0.6667, 0.8333, 0.3763], ["Si", 0.5, 1.0, 0.3763], ["Si", 0.6667, 0.3333, 0.3763], ["Si", 0.8333, 0.6667, 0.3763], ["Si", 0.8333, 0.1667, 0.3763], ["C", 0.1667, 0.6667, 0.3626], ["C", 0.3333, 0.0, 0.3626], ["C", 0.1667, 0.1667, 0.3626], ["C", 0.3333, 0.5, 0.3626], ["C", 0.5, 0.8333, 0.3626], ["C", 0.5, 0.3333, 0.3626], ["C", 0.6667, 0.6667, 0.3626], ["C", 0.8333, 0.0, 0.3626], ["C", 0.6667, 0.1667, 0.3626], ["C", 0.8333, 0.5, 0.3626], ["C", 0.0, 0.8333, 0.3626], ["C", 0.0, 0.3333, 0.3626], ["H", 0.1667, 0.6667, 0.3394], ["H", 0.3333, 0.0, 0.3394], ["H", 0.1667, 0.1667, 0.3394], ["H", 0.3333, 0.5, 0.3394], ["H", 0.5, 0.8333, 0.3394], ["H", 0.5, 0.3333, 0.3394], ["H", 0.6667, 0.6667, 0.3394], ["H", 0.8333, 0.0, 0.3394], ["H", 0.6667, 0.1667, 0.3394], ["H", 0.8333, 0.5, 0.3394], ["H", 0.0, 0.8333, 0.3394], ["H", 0.0, 0.3333, 0.3394], ["Si", 0.999, 0.504, 0.001], ["Si", 0.1614, 0.8321, 0.9991], ["Si", 0.9989, 0.0002, 0.9994], ["Si", 0.1648, 0.3361, 0.0006], ["Si", 0.3361, 0.6712, 1.0], ["Si", 0.3325, 0.1687, 1.0], ["Si", 0.4986, 0.4994, 0.9999], ["Si", 0.6679, 0.8366, 0.0002], ["Si", 0.5009, 0.0009, 0.0004], ["Si", 0.6659, 0.3326, 0.9995], ["Si", 0.8274, 0.6637, 0.9984], ["Si", 0.8366, 0.1705, 0.9989], ["C", 0.1684, 0.6698, 0.0133], ["C", 0.3323, 0.001, 0.0128], ["C", 0.1656, 0.1683, 0.0129], ["C", 0.3328, 0.5016, 0.013], ["C", 0.5006, 0.8356, 0.014], ["C", 0.4987, 0.3334, 0.0135], ["C", 0.6638, 0.6667, 0.0132], ["C", 0.8351, 0.003, 0.0131], ["C", 0.6676, 0.1669, 0.0128], ["C", 0.8308, 0.5005, 0.0137], ["C", 0.9954, 0.8321, 0.0129], ["C", 0.0005, 0.3362, 0.014], ["Si", 0.1672, 0.6675, 0.0545], ["Si", 0.3332, 0.0002, 0.0544], ["Si", 0.1663, 0.1668, 0.0545], ["Si", 0.3333, 0.5004, 0.0546], ["Si", 0.5, 0.8337, 0.0549], ["Si", 0.4999, 0.3334, 0.0546], ["Si", 0.6664, 0.6665, 0.0544], ["Si", 0.8338, 0.0006, 0.0544], ["Si", 0.6671, 0.1668, 0.0543], ["Si", 0.8327, 0.5003, 0.0545], ["Si", 0.9987, 0.8328, 0.0542], ["Si", 0.9999, 0.3336, 0.0548], ["C", 0.1667, 0.5, 0.0682], ["C", 0.3333, 0.8333, 0.0682], ["C", 0.1667, 1.0, 0.0682], ["C", 0.3333, 0.3333, 0.0682], ["C", 0.5, 0.6667, 0.0682], ["C", 0.5, 0.1667, 0.0682], ["C", 0.6667, 0.5, 0.0682], ["C", 0.8333, 0.8333, 0.0682], ["C", 0.6667, 1.0, 0.0682], ["C", 0.8333, 0.3333, 0.0682], ["C", 0.0, 0.6667, 0.0682], ["C", 0.0, 0.1667, 0.0682], ["Si", 0.1667, 0.5, 0.1093], ["Si", 0.3333, 0.8333, 0.1093], ["Si", 0.1667, 1.0, 0.1093], ["Si", 0.3333, 0.3333, 0.1093], ["Si", 0.5, 0.6667, 0.1093], ["Si", 0.5, 0.1667, 0.1093], ["Si", 0.6667, 0.5, 0.1093], ["Si", 0.8333, 0.8333, 0.1093], ["Si", 0.6667, 1.0, 0.1093], ["Si", 0.8333, 0.3333, 0.1093], ["Si", 0.0, 0.6667, 0.1093], ["Si", 0.0, 0.1667, 0.1093], ["C", 0.1667, 0.6667, 0.123], ["C", 0.3333, 0.0, 0.123], ["C", 0.1667, 0.1667, 0.123], ["C", 0.3333, 0.5, 0.123], ["C", 0.5, 0.8333, 0.123], ["C", 0.5, 0.3333, 0.123], ["C", 0.6667, 0.6667, 0.123], ["C", 0.8333, 0.0, 0.123], ["C", 0.6667, 0.1667, 0.123], ["C", 0.8333, 0.5, 0.123], ["C", 0.0, 0.8333, 0.123], ["C", 0.0, 0.3333, 0.123], ["Si", 0.1667, 0.6667, 0.164], ["Si", 0.3333, 0.0, 0.164], ["Si", 0.1667, 0.1667, 0.164], ["Si", 0.3333, 0.5, 0.164], ["Si", 0.5, 0.8333, 0.164], ["Si", 0.5, 0.3333, 0.164], ["Si", 0.6667, 0.6667, 0.164], ["Si", 0.8333, 0.0, 0.164], ["Si", 0.6667, 0.1667, 0.164], ["Si", 0.8333, 0.5, 0.164], ["Si", 0.0, 0.8333, 0.164], ["Si", 0.0, 0.3333, 0.164], ["C", 1.0, 0.5, 0.1775], ["C", 0.1667, 0.8333, 0.1775], ["C", 0.0, 0.0, 0.1775], ["C", 0.1667, 0.3333, 0.1775], ["C", 0.3333, 0.6667, 0.1775], ["C", 0.3333, 0.1667, 0.1775], ["C", 0.5, 0.5, 0.1775], ["C", 0.6667, 0.8333, 0.1775], ["C", 0.5, 1.0, 0.1775], ["C", 0.6667, 0.3333, 0.1775], ["C", 0.8333, 0.6667, 0.1775], ["C", 0.8333, 0.1667, 0.1775], ["Si", 1.0, 0.5, 0.2186], ["Si", 0.1667, 0.8333, 0.2186], ["Si", 0.0, 0.0, 0.2186], ["Si", 0.1667, 0.3333, 0.2186], ["Si", 0.3333, 0.6667, 0.2186], ["Si", 0.3333, 0.1667, 0.2186], ["Si", 0.5, 0.5, 0.2186], ["Si", 0.6667, 0.8333, 0.2186], ["Si", 0.5, 1.0, 0.2186], ["Si", 0.6667, 0.3333, 0.2186], ["Si", 0.8333, 0.6667, 0.2186], ["Si", 0.8333, 0.1667, 0.2186], ["C", 0.1667, 0.6667, 0.2323], ["C", 0.3333, 0.0, 0.2323], ["C", 0.1667, 0.1667, 0.2323], ["C", 0.3333, 0.5, 0.2323], ["C", 0.5, 0.8333, 0.2323], ["C", 0.5, 0.3333, 0.2323], ["C", 0.6667, 0.6667, 0.2323], ["C", 0.8333, 0.0, 0.2323], ["C", 0.6667, 0.1667, 0.2323], ["C", 0.8333, 0.5, 0.2323], ["C", 0.0, 0.8333, 0.2323], ["C", 0.0, 0.3333, 0.2323], ["H", 0.1667, 0.6667, 0.2556], ["H", 0.3333, 0.0, 0.2556], ["H", 0.1667, 0.1667, 0.2556], ["H", 0.3333, 0.5, 0.2556], ["H", 0.5, 0.8333, 0.2556], ["H", 0.5, 0.3333, 0.2556], ["H", 0.6667, 0.6667, 0.2556], ["H", 0.8333, 0.0, 0.2556], ["H", 0.6667, 0.1667, 0.2556], ["H", 0.8333, 0.5, 0.2556], ["H", 0.0, 0.8333, 0.2556], ["H", 0.0, 0.3333, 0.2556], ["N", 0.1694, 0.8407, 0.6321], ["Hf", 0.8271, 0.8411, 0.6586], ["O", 0.9892, 0.2657, 0.8552], ["O", 0.8475, 0.3069, 0.9063], ["O", 0.9391, 0.0311, 0.6824], ["O", 0.2131, 0.583, 0.8553], ["O", 0.0044, 0.69, 0.9061], ["O", 0.6441, 0.4798, 0.6905], ["N", 0.0153, 0.6713, 0.7352], ["O", 0.2992, 0.3428, 0.9111], ["O", 0.792, 0.4236, 0.8439], ["N", 0.2163, 0.2097, 0.7407], ["O", 0.8808, 0.0712, 0.7997], ["Hf", 0.9901, 0.3626, 0.9387], ["O", 0.7023, 0.1571, 0.8619], ["Hf", 0.7144, 0.3319, 0.8815], ["O", 0.4457, 0.5243, 0.7337], ["O", 0.9015, 0.7255, 0.681], ["Hf", 0.831, 0.2051, 0.8226], ["O", 0.3308, 0.3286, 0.6837], ["N", 0.5093, 0.6737, 0.9116], ["Hf", 0.5344, 0.8489, 0.9357], ["O", 0.6638, 0.9564, 0.9034], ["O", 0.506, 0.0095, 0.632], ["Hf", 0.1608, 0.5006, 0.6583], ["Hf", 0.3564, 0.6622, 0.8205], ["Hf", 0.5477, 0.5947, 0.7731], ["O", 0.3224, 0.1633, 0.9634], ["O", 0.8465, 0.6828, 0.6294], ["N", 0.1143, 0.8135, 0.853], ["O", 0.5149, 0.1766, 0.6788], ["Hf", 0.9737, 0.4836, 0.7621], ["Hf", 0.6967, 0.8809, 0.8124], ["O", 0.4709, 0.1714, 0.7409], ["Ga", 0.0114, 0.6858, 0.6498], ["O", 0.7945, 0.3819, 0.7385], ["O", 0.7197, 0.6226, 0.743], ["Hf", 0.2359, 0.3836, 0.7197], ["O", 0.655, 0.331, 0.6302], ["Hf", 0.1385, 0.1722, 0.6625], ["N", 0.1704, 0.5175, 0.9119], ["Hf", 0.3527, 0.3131, 0.8173], ["O", 0.8564, 0.1893, 0.9639], ["Hf", 0.1638, 0.1682, 0.9347], ["O", 0.3548, 0.1265, 0.8227], ["O", 0.7716, 0.6768, 0.8569], ["Hf", 0.1767, 0.3902, 0.877], ["Hf", 0.6649, 0.7744, 0.8797], ["N", 0.8776, 0.8731, 0.9012], ["Hf", 0.865, 0.5416, 0.7023], ["O", 0.7657, 0.741, 0.7959], ["Hf", 0.2625, 0.0512, 0.7339], ["O", 0.5057, 0.496, 0.6306], ["O", 0.667, 0.8494, 0.9652], ["Hf", 0.5101, 0.8055, 0.6666], ["O", 0.3614, 0.8599, 0.6838], ["O", 0.2069, 0.0278, 0.6905], ["O", 0.0264, 0.2097, 0.9107], ["O", 0.5755, 0.4541, 0.8026], ["Ga", 0.6596, 0.4822, 0.9449], ["O", 0.3571, 0.6769, 0.964], ["O", 0.9226, 0.6126, 0.7903], ["O", 0.1595, 0.3312, 0.6306], ["Hf", 0.3214, 0.9942, 0.6589], ["Hf", 0.4843, 0.9311, 0.7731], ["N", 0.6591, 0.8323, 0.6338], ["Hf", 0.7003, 0.1886, 0.6536], ["O", 0.1587, 0.516, 0.7399], ["O", 0.9995, 0.0038, 0.631], ["O", 0.6479, 0.0407, 0.7395], ["O", 0.0086, 0.5102, 0.629], ["O", 0.6357, 0.048, 0.8043], ["Hf", 0.9181, 0.7586, 0.7605], ["N", 0.5411, 0.7463, 0.842], ["O", 0.6676, 0.0386, 0.6841], ["Hf", 0.2126, 0.923, 0.8159], ["O", 0.8002, 0.9713, 0.852], ["Hf", 0.9651, 0.8127, 0.9365], ["O", 0.0967, 0.3241, 0.6839], ["O", 0.4939, 0.9917, 0.9637], ["N", 0.6621, 0.7895, 0.6928], ["O", 0.165, 0.3393, 0.9634], ["Hf", 0.4964, 0.3517, 0.6591], ["Ga", 0.9638, 0.8042, 0.8745], ["Hf", 0.3164, 0.98, 0.9414], ["O", 0.3589, 0.5011, 0.7959], ["N", 0.3215, 0.1715, 0.6349], ["Hf", 0.8049, 0.0114, 0.7165], ["O", 0.0001, 0.5055, 0.9658], ["Hf", 0.7697, 0.5698, 0.8214], ["O", 0.116, 0.9464, 0.7741], ["Hf", 0.6365, 0.1967, 0.7179], ["O", 0.8446, 0.1803, 0.6289], ["N", 0.0622, 0.5973, 0.6813], ["O", 0.0078, 0.0043, 0.9629], ["Hf", 0.3516, 0.522, 0.9349], ["O", 0.9525, 0.1949, 0.7375], ["O", 0.8915, 0.9247, 0.7443], ["O", 0.3191, 0.8807, 0.7413], ["Hf", 0.1818, 0.7019, 0.8882], ["O", 0.4929, 0.4884, 0.9635], ["N", 0.3184, 0.8221, 0.8038], ["Hf", 0.2165, 0.7026, 0.7146], ["O", 0.1621, 0.2149, 0.8017], ["O", 0.35, 0.8548, 0.9117], ["Ga", 0.611, 0.6138, 0.7099], ["O", 0.3348, 0.6626, 0.6324], ["O", 0.1853, 0.016, 0.9154], ["Hf", 0.036, 0.1172, 0.7682], ["O", 0.6569, 0.3301, 0.9644], ["N", 0.1513, 0.8337, 0.9622], ["O", 0.7953, 0.3331, 0.6852], ["N", 0.5382, 0.7786, 0.7787], ["O", 0.325, 0.6064, 0.6889], ["N", 0.8115, 0.6554, 0.9611], ["Hf", 0.844, 0.1072, 0.8853], ["O", 0.9415, 0.3645, 0.7962], ["O", 0.6347, 0.4205, 0.9073], ["O", 0.3299, 0.3903, 0.8534]]}, "structure_after_r2scan": {"lattice_angstrom": [[9.228, 5.328, 0.0], [-9.228, 5.328, 0.0], [0.0, 0.0, 46.064]], "sites_fractional": [["Si", 0.0016, 0.5003, 0.5934], ["Si", 0.1673, 0.834, 0.5954], ["Si", 0.0003, 0.9995, 0.5947], ["Si", 0.1668, 0.3322, 0.5943], ["Si", 0.3343, 0.6666, 0.5959], ["Si", 0.3308, 0.1667, 0.5971], ["Si", 0.502, 0.5006, 0.5954], ["Si", 0.6659, 0.8333, 0.5968], ["Si", 0.5007, 0.9996, 0.5951], ["Si", 0.6651, 0.334, 0.5939], ["Si", 0.8346, 0.669, 0.5938], ["Si", 0.838, 0.1677, 0.5936], ["C", 0.1689, 0.6676, 0.5813], ["C", 0.335, 0.0019, 0.5823], ["C", 0.1665, 0.1661, 0.5816], ["C", 0.3344, 0.5003, 0.582], ["C", 0.4997, 0.8332, 0.5822], ["C", 0.4981, 0.3323, 0.5815], ["C", 0.6668, 0.6676, 0.5816], ["C", 0.8333, 0.9987, 0.5815], ["C", 0.6677, 0.1668, 0.5815], ["C", 0.8334, 0.5002, 0.5813], ["C", 0.0015, 0.8346, 0.5808], ["C", 0.0025, 0.3345, 0.5805], ["Si", 0.1676, 0.6671, 0.5404], ["Si", 0.3336, 0.0005, 0.5408], ["Si", 0.1668, 0.1664, 0.5404], ["Si", 0.3335, 0.5002, 0.5406], ["Si", 0.4997, 0.833, 0.5407], ["Si", 0.4991, 0.3327, 0.5405], ["Si", 0.6666, 0.667, 0.5406], ["Si", 0.833, 0.9991, 0.5405], ["Si", 0.6663, 0.1663, 0.5403], ["Si", 0.8331, 0.5, 0.5401], ["Si", 0.0004, 0.8338, 0.5402], ["Si", 0.0007, 0.3336, 0.5398], ["C", 0.1667, 0.5, 0.5267], ["C", 0.3333, 0.8333, 0.5267], ["C", 0.1667, 1.0, 0.5267], ["C", 0.3333, 0.3333, 0.5267], ["C", 0.5, 0.6667, 0.5267], ["C", 0.5, 0.1667, 0.5267], ["C", 0.6667, 0.5, 0.5267], ["C", 0.8333, 0.8333, 0.5267], ["C", 0.6667, 1.0, 0.5267], ["C", 0.8333, 0.3333, 0.5267], ["C", 0.0, 0.6667, 0.5267], ["C", 0.0, 0.1667, 0.5267], ["Si", 0.1667, 0.5, 0.4856], ["Si", 0.3333, 0.8333, 0.4856], ["Si", 0.1667, 1.0, 0.4856], ["Si", 0.3333, 0.3333, 0.4856], ["Si", 0.5, 0.6667, 0.4856], ["Si", 0.5, 0.1667, 0.4856], ["Si", 0.6667, 0.5, 0.4856], ["Si", 0.8333, 0.8333, 0.4856], ["Si", 0.6667, 1.0, 0.4856], ["Si", 0.8333, 0.3333, 0.4856], ["Si", 0.0, 0.6667, 0.4856], ["Si", 0.0, 0.1667, 0.4856], ["C", 0.1667, 0.6667, 0.4719], ["C", 0.3333, 0.0, 0.4719], ["C", 0.1667, 0.1667, 0.4719], ["C", 0.3333, 0.5, 0.4719], ["C", 0.5, 0.8333, 0.4719], ["C", 0.5, 0.3333, 0.4719], ["C", 0.6667, 0.6667, 0.4719], ["C", 0.8333, 0.0, 0.4719], ["C", 0.6667, 0.1667, 0.4719], ["C", 0.8333, 0.5, 0.4719], ["C", 0.0, 0.8333, 0.4719], ["C", 0.0, 0.3333, 0.4719], ["Si", 0.1667, 0.6667, 0.4309], ["Si", 0.3333, 0.0, 0.4309], ["Si", 0.1667, 0.1667, 0.4309], ["Si", 0.3333, 0.5, 0.4309], ["Si", 0.5, 0.8333, 0.4309], ["Si", 0.5, 0.3333, 0.4309], ["Si", 0.6667, 0.6667, 0.4309], ["Si", 0.8333, 0.0, 0.4309], ["Si", 0.6667, 0.1667, 0.4309], ["Si", 0.8333, 0.5, 0.4309], ["Si", 0.0, 0.8333, 0.4309], ["Si", 0.0, 0.3333, 0.4309], ["C", 1.0, 0.5, 0.4174], ["C", 0.1667, 0.8333, 0.4174], ["C", 0.0, 0.0, 0.4174], ["C", 0.1667, 0.3333, 0.4174], ["C", 0.3333, 0.6667, 0.4174], ["C", 0.3333, 0.1667, 0.4174], ["C", 0.5, 0.5, 0.4174], ["C", 0.6667, 0.8333, 0.4174], ["C", 0.5, 1.0, 0.4174], ["C", 0.6667, 0.3333, 0.4174], ["C", 0.8333, 0.6667, 0.4174], ["C", 0.8333, 0.1667, 0.4174], ["Si", 1.0, 0.5, 0.3763], ["Si", 0.1667, 0.8333, 0.3763], ["Si", 0.0, 0.0, 0.3763], ["Si", 0.1667, 0.3333, 0.3763], ["Si", 0.3333, 0.6667, 0.3763], ["Si", 0.3333, 0.1667, 0.3763], ["Si", 0.5, 0.5, 0.3763], ["Si", 0.6667, 0.8333, 0.3763], ["Si", 0.5, 1.0, 0.3763], ["Si", 0.6667, 0.3333, 0.3763], ["Si", 0.8333, 0.6667, 0.3763], ["Si", 0.8333, 0.1667, 0.3763], ["C", 0.1667, 0.6667, 0.3626], ["C", 0.3333, 0.0, 0.3626], ["C", 0.1667, 0.1667, 0.3626], ["C", 0.3333, 0.5, 0.3626], ["C", 0.5, 0.8333, 0.3626], ["C", 0.5, 0.3333, 0.3626], ["C", 0.6667, 0.6667, 0.3626], ["C", 0.8333, 0.0, 0.3626], ["C", 0.6667, 0.1667, 0.3626], ["C", 0.8333, 0.5, 0.3626], ["C", 0.0, 0.8333, 0.3626], ["C", 0.0, 0.3333, 0.3626], ["H", 0.1667, 0.6667, 0.3394], ["H", 0.3333, 0.0, 0.3394], ["H", 0.1667, 0.1667, 0.3394], ["H", 0.3333, 0.5, 0.3394], ["H", 0.5, 0.8333, 0.3394], ["H", 0.5, 0.3333, 0.3394], ["H", 0.6667, 0.6667, 0.3394], ["H", 0.8333, 0.0, 0.3394], ["H", 0.6667, 0.1667, 0.3394], ["H", 0.8333, 0.5, 0.3394], ["H", 0.0, 0.8333, 0.3394], ["H", 0.0, 0.3333, 0.3394], ["Si", 0.9987, 0.5015, 0.0012], ["Si", 0.162, 0.8298, 0.9994], ["Si", 0.9975, 0.9966, 0.9994], ["Si", 0.1641, 0.3331, 0.0007], ["Si", 0.3357, 0.6678, 1.0], ["Si", 0.3321, 0.1664, 0.9999], ["Si", 0.4983, 0.4974, 0.0003], ["Si", 0.6672, 0.8347, 0.0005], ["Si", 0.5, 0.9986, 0.0005], ["Si", 0.6654, 0.3305, 0.9997], ["Si", 0.8274, 0.6616, 0.999], ["Si", 0.8359, 0.1681, 0.9992], ["C", 0.1683, 0.6671, 0.0134], ["C", 0.3322, 0.9994, 0.013], ["C", 0.1648, 0.1657, 0.0129], ["C", 0.3322, 0.4989, 0.0132], ["C", 0.4997, 0.8334, 0.0141], ["C", 0.4983, 0.3315, 0.0136], ["C", 0.6635, 0.6653, 0.0135], ["C", 0.8346, 0.0008, 0.0133], ["C", 0.6669, 0.1648, 0.0129], ["C", 0.8308, 0.4982, 0.014], ["C", 0.9958, 0.8302, 0.0132], ["C", 0.0001, 0.3342, 0.0142], ["Si", 0.1673, 0.6671, 0.0545], ["Si", 0.3331, 0.9999, 0.0544], ["Si", 0.1661, 0.1663, 0.0544], ["Si", 0.3331, 0.4999, 0.0546], ["Si", 0.4997, 0.8333, 0.0548], ["Si", 0.4997, 0.3329, 0.0546], ["Si", 0.6662, 0.6663, 0.0545], ["Si", 0.8338, 0.0002, 0.0544], ["Si", 0.6669, 0.1663, 0.0543], ["Si", 0.8327, 0.4998, 0.0546], ["Si", 0.9987, 0.8323, 0.0543], ["Si", 0.9999, 0.3332, 0.0548], ["C", 0.1667, 0.5, 0.0682], ["C", 0.3333, 0.8333, 0.0682], ["C", 0.1667, 1.0, 0.0682], ["C", 0.3333, 0.3333, 0.0682], ["C", 0.5, 0.6667, 0.0682], ["C", 0.5, 0.1667, 0.0682], ["C", 0.6667, 0.5, 0.0682], ["C", 0.8333, 0.8333, 0.0682], ["C", 0.6667, 1.0, 0.0682], ["C", 0.8333, 0.3333, 0.0682], ["C", 0.0, 0.6667, 0.0682], ["C", 0.0, 0.1667, 0.0682], ["Si", 0.1667, 0.5, 0.1093], ["Si", 0.3333, 0.8333, 0.1093], ["Si", 0.1667, 1.0, 0.1093], ["Si", 0.3333, 0.3333, 0.1093], ["Si", 0.5, 0.6667, 0.1093], ["Si", 0.5, 0.1667, 0.1093], ["Si", 0.6667, 0.5, 0.1093], ["Si", 0.8333, 0.8333, 0.1093], ["Si", 0.6667, 1.0, 0.1093], ["Si", 0.8333, 0.3333, 0.1093], ["Si", 0.0, 0.6667, 0.1093], ["Si", 0.0, 0.1667, 0.1093], ["C", 0.1667, 0.6667, 0.123], ["C", 0.3333, 0.0, 0.123], ["C", 0.1667, 0.1667, 0.123], ["C", 0.3333, 0.5, 0.123], ["C", 0.5, 0.8333, 0.123], ["C", 0.5, 0.3333, 0.123], ["C", 0.6667, 0.6667, 0.123], ["C", 0.8333, 0.0, 0.123], ["C", 0.6667, 0.1667, 0.123], ["C", 0.8333, 0.5, 0.123], ["C", 0.0, 0.8333, 0.123], ["C", 0.0, 0.3333, 0.123], ["Si", 0.1667, 0.6667, 0.164], ["Si", 0.3333, 0.0, 0.164], ["Si", 0.1667, 0.1667, 0.164], ["Si", 0.3333, 0.5, 0.164], ["Si", 0.5, 0.8333, 0.164], ["Si", 0.5, 0.3333, 0.164], ["Si", 0.6667, 0.6667, 0.164], ["Si", 0.8333, 0.0, 0.164], ["Si", 0.6667, 0.1667, 0.164], ["Si", 0.8333, 0.5, 0.164], ["Si", 0.0, 0.8333, 0.164], ["Si", 0.0, 0.3333, 0.164], ["C", 1.0, 0.5, 0.1775], ["C", 0.1667, 0.8333, 0.1775], ["C", 0.0, 0.0, 0.1775], ["C", 0.1667, 0.3333, 0.1775], ["C", 0.3333, 0.6667, 0.1775], ["C", 0.3333, 0.1667, 0.1775], ["C", 0.5, 0.5, 0.1775], ["C", 0.6667, 0.8333, 0.1775], ["C", 0.5, 1.0, 0.1775], ["C", 0.6667, 0.3333, 0.1775], ["C", 0.8333, 0.6667, 0.1775], ["C", 0.8333, 0.1667, 0.1775], ["Si", 1.0, 0.5, 0.2186], ["Si", 0.1667, 0.8333, 0.2186], ["Si", 0.0, 0.0, 0.2186], ["Si", 0.1667, 0.3333, 0.2186], ["Si", 0.3333, 0.6667, 0.2186], ["Si", 0.3333, 0.1667, 0.2186], ["Si", 0.5, 0.5, 0.2186], ["Si", 0.6667, 0.8333, 0.2186], ["Si", 0.5, 1.0, 0.2186], ["Si", 0.6667, 0.3333, 0.2186], ["Si", 0.8333, 0.6667, 0.2186], ["Si", 0.8333, 0.1667, 0.2186], ["C", 0.1667, 0.6667, 0.2323], ["C", 0.3333, 0.0, 0.2323], ["C", 0.1667, 0.1667, 0.2323], ["C", 0.3333, 0.5, 0.2323], ["C", 0.5, 0.8333, 0.2323], ["C", 0.5, 0.3333, 0.2323], ["C", 0.6667, 0.6667, 0.2323], ["C", 0.8333, 0.0, 0.2323], ["C", 0.6667, 0.1667, 0.2323], ["C", 0.8333, 0.5, 0.2323], ["C", 0.0, 0.8333, 0.2323], ["C", 0.0, 0.3333, 0.2323], ["H", 0.1667, 0.6667, 0.2556], ["H", 0.3333, 0.0, 0.2556], ["H", 0.1667, 0.1667, 0.2556], ["H", 0.3333, 0.5, 0.2556], ["H", 0.5, 0.8333, 0.2556], ["H", 0.5, 0.3333, 0.2556], ["H", 0.6667, 0.6667, 0.2556], ["H", 0.8333, 0.0, 0.2556], ["H", 0.6667, 0.1667, 0.2556], ["H", 0.8333, 0.5, 0.2556], ["H", 0.0, 0.8333, 0.2556], ["H", 0.0, 0.3333, 0.2556], ["N", 0.1686, 0.836, 0.6324], ["Hf", 0.8308, 0.8377, 0.6583], ["O", 0.9923, 0.2607, 0.8553], ["O", 0.8417, 0.305, 0.9078], ["O", 0.9421, 0.0271, 0.6828], ["O", 0.2222, 0.5718, 0.8553], ["O", 0.011, 0.6792, 0.9063], ["O", 0.6462, 0.4745, 0.6895], ["N", 0.0205, 0.661, 0.7352], ["O", 0.2962, 0.3345, 0.9115], ["O", 0.8257, 0.4669, 0.8503], ["N", 0.2186, 0.2036, 0.74], ["O", 0.8885, 0.0521, 0.8008], ["Hf", 0.9911, 0.3595, 0.9393], ["O", 0.7061, 0.1745, 0.8603], ["Hf", 0.722, 0.3467, 0.8824], ["O", 0.4536, 0.5179, 0.7333], ["O", 0.9037, 0.7211, 0.6813], ["Hf", 0.8347, 0.1848, 0.8222], ["O", 0.3332, 0.3231, 0.6834], ["N", 0.5097, 0.6723, 0.9117], ["Hf", 0.5324, 0.8445, 0.9363], ["O", 0.6693, 0.9554, 0.905], ["O", 0.5068, 0.0043, 0.6321], ["Hf", 0.1642, 0.4971, 0.6581], ["Hf", 0.3616, 0.6467, 0.8202], ["Hf", 0.5552, 0.5812, 0.7725], ["O", 0.3205, 0.1586, 0.9634], ["O", 0.8469, 0.6799, 0.6295], ["N", 0.1251, 0.8066, 0.8533], ["O", 0.5171, 0.1721, 0.6782], ["Hf", 0.9768, 0.473, 0.7619], ["Hf", 0.7009, 0.8634, 0.813], ["O", 0.4755, 0.1713, 0.7396], ["Ga", 0.012, 0.6797, 0.65], ["O", 0.7985, 0.374, 0.7385], ["O", 0.7303, 0.6131, 0.7408], ["Hf", 0.2435, 0.3807, 0.7192], ["O", 0.6557, 0.3267, 0.6301], ["Hf", 0.1393, 0.1691, 0.6622], ["N", 0.1704, 0.5079, 0.9116], ["Hf", 0.357, 0.3002, 0.8166], ["O", 0.8567, 0.1858, 0.9642], ["Hf", 0.157, 0.1599, 0.9351], ["O", 0.3571, 0.1117, 0.8205], ["O", 0.7878, 0.7047, 0.8512], ["Hf", 0.1807, 0.3804, 0.8767], ["Hf", 0.6716, 0.7794, 0.8805], ["N", 0.8748, 0.8491, 0.9012], ["Hf", 0.8656, 0.5354, 0.7025], ["O", 0.7683, 0.7278, 0.7932], ["Hf", 0.2686, 0.0471, 0.7333], ["O", 0.5058, 0.4932, 0.6308], ["O", 0.6658, 0.8465, 0.9655], ["Hf", 0.5133, 0.8035, 0.6662], ["O", 0.3633, 0.8555, 0.6839], ["O", 0.21, 0.0208, 0.6904], ["O", 0.0184, 0.1993, 0.911], ["O", 0.5853, 0.4426, 0.8033], ["Ga", 0.6589, 0.4818, 0.946], ["O", 0.3568, 0.6702, 0.964], ["O", 0.936, 0.611, 0.7902], ["O", 0.1601, 0.328, 0.6305], ["Hf", 0.3228, 0.9886, 0.6586], ["Hf", 0.4896, 0.9159, 0.7734], ["N", 0.6624, 0.8305, 0.6339], ["Hf", 0.7014, 0.185, 0.6534], ["O", 0.1641, 0.5085, 0.7404], ["O", 0.9997, 0.001, 0.6309], ["O", 0.6483, 0.0325, 0.7398], ["O", 0.0085, 0.5057, 0.6292], ["O", 0.6395, 0.0281, 0.8048], ["Hf", 0.9249, 0.7523, 0.7595], ["N", 0.5434, 0.7308, 0.842], ["O", 0.6694, 0.0357, 0.6844], ["Hf", 0.2154, 0.9072, 0.815], ["O", 0.7886, 0.9768, 0.8531], ["Hf", 0.967, 0.8011, 0.9364], ["O", 0.0999, 0.3203, 0.6842], ["O", 0.4908, 0.988, 0.964], ["N", 0.6641, 0.7859, 0.6927], ["O", 0.1635, 0.3344, 0.9636], ["Hf", 0.4982, 0.347, 0.6584], ["Ga", 0.9706, 0.7975, 0.8736], ["Hf", 0.316, 0.9771, 0.9411], ["O", 0.3682, 0.4877, 0.7954], ["N", 0.322, 0.1667, 0.635], ["Hf", 0.8071, 0.0046, 0.7166], ["O", 0.001, 0.5025, 0.966], ["Hf", 0.7815, 0.5708, 0.8205], ["O", 0.12, 0.9399, 0.7733], ["Hf", 0.6396, 0.1893, 0.7175], ["O", 0.8458, 0.1773, 0.6289], ["N", 0.0655, 0.5934, 0.6814], ["O", 0.0051, 0.9961, 0.9631], ["Hf", 0.3531, 0.5168, 0.9346], ["O", 0.9495, 0.1864, 0.739], ["O", 0.8936, 0.9164, 0.7437], ["O", 0.3238, 0.8748, 0.7419], ["Hf", 0.1869, 0.6931, 0.888], ["O", 0.4925, 0.4861, 0.964], ["N", 0.3235, 0.808, 0.8041], ["Hf", 0.2194, 0.6958, 0.7148], ["O", 0.1662, 0.2102, 0.8011], ["O", 0.3508, 0.8508, 0.9118], ["Ga", 0.6166, 0.6094, 0.709], ["O", 0.3354, 0.6603, 0.6324], ["O", 0.1811, 0.0098, 0.9156], ["Hf", 0.04, 0.1086, 0.7677], ["O", 0.6569, 0.3284, 0.9646], ["N", 0.1549, 0.8315, 0.9624], ["O", 0.7971, 0.329, 0.685], ["N", 0.5429, 0.7639, 0.779], ["O", 0.327, 0.6, 0.6891], ["N", 0.8129, 0.6525, 0.9618], ["Hf", 0.8358, 0.1187, 0.8858], ["O", 0.925, 0.3485, 0.7964], ["O", 0.635, 0.4276, 0.908], ["O", 0.3298, 0.3685, 0.8533]]}, "definitions": "The barrier for holes is the channel's valence edge less the insulator's, and that for electrons is the insulator's conduction edge less the channel's. By our own rule, the glass's valence edge passes over one filled level for every 20 anions, which in oxides usually puts it 0.2 to 0.7 eV under the highest, and with nitrogen can put it further. Its conduction edge passes over up to as many empty levels that are spread over fewer than ten atoms.", "run_times": ["r²SCAN and HSE06 on the channel's crystal (8 atoms): 8 s on 16 vCPUs (Intel Xeon).", "melt, quench and vibrations of the glass with PET-MAD, 6 runs (108 atoms): 1,229 to 2,431 s each on 4 vCPUs (AMD EPYC, Intel Xeon).", "r²SCAN relaxation of the glass in the DFT code, 6 runs (108 atoms): 190 to 1,023 s each on 16 vCPUs (AMD EPYC, Intel Xeon).", "levels of the glass in the DFT code, once with HSE06 and twice with dielectric-dependent PBE0, 6 runs (108 atoms): 527 to 1,532 s each on 16 vCPUs (AMD EPYC, Intel Xeon).", "melt and quench of the insulator on the channel with PET-MAD, 10 runs (287 atoms): 1,191 to 4,056 s each on 16 vCPUs (AMD EPYC).", "r²SCAN relaxation of the stack in the DFT code, 10 runs (383 atoms): 319 to 854 s each on 16 vCPUs (AMD EPYC, Intel Xeon)."]}